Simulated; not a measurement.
{"series": "exchange with a surface group, as the crystal changes (reaction: Mg(C₅H₅)₂(g) + H* → MgC₅H₅* + C₅H₆(g); face: (0001)-2×2 with N adatoms; cover of the other sites: H; at a surface N adatom)", "what_changes": "the crystal", "about": "These values are gathered from the members' own records, and the series may have further members that aren't given here. A pair of members is compared in the methods that have both. The methods disagree on it if two put it in opposite orders, each by more than any stated margin, and it's otherwise too close to tell if one is within that margin. Signs are counted likewise. A percentage is null where the mean size is within the margin. Agreement between methods doesn't show that they're right.", "quantities": [{"quantity": "the barrier from the lowest earlier minimum on the surface to the saddle, in eV", "methods_and_checks": ["Plane-wave PAW DFT on slabs in the DFT code, with no zero-point terms. A learned potential proposed the structures, r²SCAN+rVV10 converged them, and any other method is a single point on those. This sort of step hasn't been checked against measurements. Where 17 of our saddles' energies from the gas were set against experiments, mostly for small molecules on silicon and metals, r²SCAN+rVV10 was off by 0.38 eV on average (70% of their mean size), and too low in 16. On the same structures the error was 0.30 eV (55%) in rev-vdW-DF2, 0.28 eV (51%) in RPBE. RPBE has no dispersion term, so can put a state that dispersion binds, as it does a large adsorbed molecule, far too high. The methods' agreement is therefore also counted without it."], "members": [{"member": "AlN", "note": "Its own record lists a doubt. Its path starts with one bond already parted, for which no saddle was located. Its path starts with a bond already parted, so its barrier may be only a later part's.", "r²SCAN+rVV10": 1.23, "HSE06-D3(BJ)": 1.33, "rev-vdW-DF2": 1.1, "RPBE": 0.98, "ωB97M-V": 1.43}, {"member": "Al₀.₂₅Ga₀.₇₅N", "note": "Its own record lists a doubt. Its path starts with one bond already parted, for which no saddle was located. Its path starts with a bond already parted, so its barrier may be only a later part's.", "r²SCAN+rVV10": 1.36, "HSE06-D3(BJ)": 1.47, "rev-vdW-DF2": 1.21, "RPBE": 1.17, "ωB97M-V": 1.59}, {"member": "GaN", "note": "Only a part of the step has a saddle."}, {"member": "InN", "note": "Only a later part of the step has a saddle."}, {"member": "In₀.₂₅Ga₀.₇₅N", "r²SCAN+rVV10": 1.91, "HSE06-D3(BJ)": 2.0, "rev-vdW-DF2": 1.71, "RPBE": 1.66, "ωB97M-V": 2.15}], "agreement": {"margin": 0.03, "all methods but RPBE": {"on_each_member's_sign": {"agree": 3, "disagree": 0}, "on_each_pair's_order": {"agree": 3, "disagree": 0}}, "all methods": {"on_each_member's_sign": {"agree": 3, "disagree": 0}, "on_each_pair's_order": {"agree": 3, "disagree": 0}}, "HSE06-D3(BJ) against r²SCAN+rVV10": {"on_each_member's_sign": {"agree": 3, "disagree": 0}, "on_each_pair's_order": {"agree": 3, "disagree": 0}, "mean_difference": 0.1, "mean_absolute_difference_as_percent_of_the_mean_size": 6.7, "mean_absolute_difference_in_changes_between_members_as_percent_of_their_mean_size": 2.9}, "rev-vdW-DF2 against r²SCAN+rVV10": {"on_each_member's_sign": {"agree": 3, "disagree": 0}, "on_each_pair's_order": {"agree": 3, "disagree": 0}, "mean_difference": -0.16, "mean_absolute_difference_as_percent_of_the_mean_size": 10.7, "mean_absolute_difference_in_changes_between_members_as_percent_of_their_mean_size": 10.3}, "ωB97M-V against r²SCAN+rVV10": {"on_each_member's_sign": {"agree": 3, "disagree": 0}, "on_each_pair's_order": {"agree": 3, "disagree": 0}, "mean_difference": 0.223, "mean_absolute_difference_as_percent_of_the_mean_size": 14.9, "mean_absolute_difference_in_changes_between_members_as_percent_of_their_mean_size": 5.9}, "RPBE against r²SCAN+rVV10": {"on_each_member's_sign": {"agree": 3, "disagree": 0}, "on_each_pair's_order": {"agree": 3, "disagree": 0}, "mean_difference": -0.23, "mean_absolute_difference_as_percent_of_the_mean_size": 15.3, "mean_absolute_difference_in_changes_between_members_as_percent_of_their_mean_size": 8.8}}}, {"quantity": "the largest rise on the whole way from the reactants to the products, any desorption included, in eV", "methods_and_checks": ["Plane-wave PAW DFT on slabs in the DFT code, with no zero-point terms. A learned potential proposed the structures, r²SCAN+rVV10 converged them, and any other method is a single point on those. This sort of step hasn't been checked against measurements. Where 17 of our saddles' energies from the gas were set against experiments, mostly for small molecules on silicon and metals, r²SCAN+rVV10 was off by 0.38 eV on average (70% of their mean size), and too low in 16. On the same structures the error was 0.30 eV (55%) in rev-vdW-DF2, 0.28 eV (51%) in RPBE. RPBE has no dispersion term, so can put a state that dispersion binds, as it does a large adsorbed molecule, far too high. The methods' agreement is therefore also counted without it."], "members": [{"member": "AlN", "note": "Its own record lists a doubt. Its path starts with one bond already parted, for which no saddle was located. Its path starts with a bond already parted, so its barrier may be only a later part's.", "r²SCAN+rVV10": 1.33, "HSE06-D3(BJ)": 1.52, "rev-vdW-DF2": 1.1, "RPBE": 1.98, "ωB97M-V": 1.43}, {"member": "Al₀.₂₅Ga₀.₇₅N", "note": "Its own record lists a doubt. Its path starts with one bond already parted, for which no saddle was located. Its path starts with a bond already parted, so its barrier may be only a later part's.", "r²SCAN+rVV10": 1.54, "HSE06-D3(BJ)": 1.67, "rev-vdW-DF2": 1.21, "RPBE": 2.05, "ωB97M-V": 1.59}, {"member": "GaN", "note": "Its own record lists a doubt.", "r²SCAN+rVV10": 1.74, "HSE06-D3(BJ)": 1.81, "rev-vdW-DF2": 1.44, "RPBE": 1.94, "ωB97M-V": 1.88}, {"member": "InN", "note": "Only a later part of the step has a saddle."}, {"member": "In₀.₂₅Ga₀.₇₅N", "r²SCAN+rVV10": 2.32, "HSE06-D3(BJ)": 2.4, "rev-vdW-DF2": 1.94, "RPBE": 1.72, "ωB97M-V": 2.41}], "agreement": {"margin": 0.03, "all methods but RPBE": {"on_each_member's_sign": {"agree": 4, "disagree": 0}, "on_each_pair's_order": {"agree": 6, "disagree": 0}}, "all methods": {"on_each_member's_sign": {"agree": 4, "disagree": 0}, "on_each_pair's_order": {"agree": 1, "disagree": 5}}, "HSE06-D3(BJ) against r²SCAN+rVV10": {"on_each_member's_sign": {"agree": 4, "disagree": 0}, "on_each_pair's_order": {"agree": 6, "disagree": 0}, "mean_difference": 0.117, "mean_absolute_difference_as_percent_of_the_mean_size": 6.8, "mean_absolute_difference_in_changes_between_members_as_percent_of_their_mean_size": 12.9}, "rev-vdW-DF2 against r²SCAN+rVV10": {"on_each_member's_sign": {"agree": 4, "disagree": 0}, "on_each_pair's_order": {"agree": 6, "disagree": 0}, "mean_difference": -0.31, "mean_absolute_difference_as_percent_of_the_mean_size": 17.9, "mean_absolute_difference_in_changes_between_members_as_percent_of_their_mean_size": 15.1}, "ωB97M-V against r²SCAN+rVV10": {"on_each_member's_sign": {"agree": 4, "disagree": 0}, "on_each_pair's_order": {"agree": 6, "disagree": 0}, "mean_difference": 0.095, "mean_absolute_difference_as_percent_of_the_mean_size": 5.5, "mean_absolute_difference_in_changes_between_members_as_percent_of_their_mean_size": 8.8}, "RPBE against r²SCAN+rVV10": {"on_each_member's_sign": {"agree": 4, "disagree": 0}, "on_each_pair's_order": {"agree": 1, "disagree": 5}, "mean_difference": 0.19, "mean_absolute_difference_as_percent_of_the_mean_size": 28.3, "mean_absolute_difference_in_changes_between_members_as_percent_of_their_mean_size": 128.1}}}, {"quantity": "the saddle's energy from the gas, in eV", "methods_and_checks": ["Plane-wave PAW DFT on slabs in the DFT code, with no zero-point terms. A learned potential proposed the structures, r²SCAN+rVV10 converged them, and any other method is a single point on those. This sort of step hasn't been checked against measurements. Where 17 of our saddles' energies from the gas were set against experiments, mostly for small molecules on silicon and metals, r²SCAN+rVV10 was off by 0.38 eV on average (70% of their mean size), and too low in 16. On the same structures the error was 0.30 eV (55%) in rev-vdW-DF2, 0.28 eV (51%) in RPBE. RPBE has no dispersion term, so can put a state that dispersion binds, as it does a large adsorbed molecule, far too high. The methods' agreement is therefore also counted without it."], "members": [{"member": "AlN", "note": "Its own record lists a doubt. Its path starts with one bond already parted, for which no saddle was located. Its path starts with a bond already parted, so its barrier may be only a later part's.", "r²SCAN+rVV10": 0.52, "HSE06-D3(BJ)": 0.26, "rev-vdW-DF2": 0.52, "RPBE": 1.98, "ωB97M-V": 0.53}, {"member": "Al₀.₂₅Ga₀.₇₅N", "note": "Its own record lists a doubt. Its path starts with one bond already parted, for which no saddle was located. Its path starts with a bond already parted, so its barrier may be only a later part's.", "r²SCAN+rVV10": 0.52, "HSE06-D3(BJ)": 0.34, "rev-vdW-DF2": 0.57, "RPBE": 2.05, "ωB97M-V": 0.59}, {"member": "GaN", "note": "Only a part of the step has a saddle."}, {"member": "InN", "note": "Only a later part of the step has a saddle."}, {"member": "In₀.₂₅Ga₀.₇₅N", "r²SCAN+rVV10": 0.33, "HSE06-D3(BJ)": 0.18, "rev-vdW-DF2": 0.37, "RPBE": 1.72, "ωB97M-V": 0.4}], "agreement": {"margin": 0.03, "all methods but RPBE": {"on_each_member's_sign": {"agree": 3, "disagree": 0}, "on_each_pair's_order": {"agree": 2, "disagree": 0, "too_close_to_tell": 1}}, "all methods": {"on_each_member's_sign": {"agree": 3, "disagree": 0}, "on_each_pair's_order": {"agree": 2, "disagree": 0, "too_close_to_tell": 1}}, "HSE06-D3(BJ) against r²SCAN+rVV10": {"on_each_member's_sign": {"agree": 3, "disagree": 0}, "on_each_pair's_order": {"agree": 2, "disagree": 0, "too_close_to_tell": 1}, "mean_difference": -0.197, "mean_absolute_difference_as_percent_of_the_mean_size": 43.1, "mean_absolute_difference_in_changes_between_members_as_percent_of_their_mean_size": 57.9}, "rev-vdW-DF2 against r²SCAN+rVV10": {"on_each_member's_sign": {"agree": 3, "disagree": 0}, "on_each_pair's_order": {"agree": 2, "disagree": 0, "too_close_to_tell": 1}, "mean_difference": 0.03, "mean_absolute_difference_as_percent_of_the_mean_size": 6.6, "mean_absolute_difference_in_changes_between_members_as_percent_of_their_mean_size": 26.3}, "ωB97M-V against r²SCAN+rVV10": {"on_each_member's_sign": {"agree": 3, "disagree": 0}, "on_each_pair's_order": {"agree": 2, "disagree": 0, "too_close_to_tell": 1}, "mean_difference": 0.05, "mean_absolute_difference_as_percent_of_the_mean_size": 10.9, "mean_absolute_difference_in_changes_between_members_as_percent_of_their_mean_size": 31.6}, "RPBE against r²SCAN+rVV10": {"on_each_member's_sign": {"agree": 3, "disagree": 0}, "on_each_pair's_order": {"agree": 2, "disagree": 0, "too_close_to_tell": 1}, "mean_difference": 1.46, "mean_absolute_difference_as_percent_of_the_mean_size": 319.7, "mean_absolute_difference_in_changes_between_members_as_percent_of_their_mean_size": 73.7}}}, {"quantity": "the reaction energy, in eV", "methods_and_checks": ["Plane-wave PAW DFT on slabs in the DFT code, with no zero-point terms. A learned potential proposed the structures, r²SCAN+rVV10 converged them, and any other method is a single point on those. This sort of step hasn't been checked against measurements. Where 17 of our saddles' energies from the gas were set against experiments, mostly for small molecules on silicon and metals, r²SCAN+rVV10 was off by 0.38 eV on average (70% of their mean size), and too low in 16. On the same structures the error was 0.30 eV (55%) in rev-vdW-DF2, 0.28 eV (51%) in RPBE. RPBE has no dispersion term, so can put a state that dispersion binds, as it does a large adsorbed molecule, far too high. The methods' agreement is therefore also counted without it."], "members": [{"member": "AlN", "note": "Its own record lists a doubt. Its path starts with a bond already parted, so its barrier may be only a later part's.", "r²SCAN+rVV10": 0.62, "HSE06-D3(BJ)": 0.46, "rev-vdW-DF2": 0.48, "RPBE": 0.6, "ωB97M-V": 0.51}, {"member": "Al₀.₂₅Ga₀.₇₅N", "note": "Its own record lists a doubt. Its path starts with a bond already parted, so its barrier may be only a later part's.", "r²SCAN+rVV10": 0.69, "HSE06-D3(BJ)": 0.53, "rev-vdW-DF2": 0.55, "RPBE": 0.67, "ωB97M-V": 0.59}, {"member": "GaN", "note": "Its own record lists a doubt.", "r²SCAN+rVV10": 0.72, "HSE06-D3(BJ)": 0.56, "rev-vdW-DF2": 0.59, "RPBE": 0.81, "ωB97M-V": 0.62}, {"member": "InN", "note": "Its own record lists a doubt. Its path starts with a bond already parted, so its barrier may be only a later part's.", "r²SCAN+rVV10": 0.75, "HSE06-D3(BJ)": 0.61, "rev-vdW-DF2": 0.6, "RPBE": 0.73}, {"member": "In₀.₂₅Ga₀.₇₅N", "r²SCAN+rVV10": 0.74, "HSE06-D3(BJ)": 0.58, "rev-vdW-DF2": 0.59, "RPBE": 0.75, "ωB97M-V": 0.66}], "agreement": {"margin": 0.03, "all methods but RPBE": {"on_each_member's_sign": {"agree": 5, "disagree": 0}, "on_each_pair's_order": {"agree": 6, "disagree": 0, "too_close_to_tell": 4}}, "all methods": {"on_each_member's_sign": {"agree": 5, "disagree": 0}, "on_each_pair's_order": {"agree": 6, "disagree": 2, "too_close_to_tell": 2}}, "HSE06-D3(BJ) against r²SCAN+rVV10": {"on_each_member's_sign": {"agree": 5, "disagree": 0}, "on_each_pair's_order": {"agree": 6, "disagree": 0, "too_close_to_tell": 4}, "mean_difference": -0.156, "mean_absolute_difference_as_percent_of_the_mean_size": 22.2, "mean_absolute_difference_in_changes_between_members_as_percent_of_their_mean_size": 12.9}, "rev-vdW-DF2 against r²SCAN+rVV10": {"on_each_member's_sign": {"agree": 5, "disagree": 0}, "on_each_pair's_order": {"agree": 6, "disagree": 0, "too_close_to_tell": 4}, "mean_difference": -0.142, "mean_absolute_difference_as_percent_of_the_mean_size": 20.2, "mean_absolute_difference_in_changes_between_members_as_percent_of_their_mean_size": 16.1}, "ωB97M-V against r²SCAN+rVV10": {"on_each_member's_sign": {"agree": 4, "disagree": 0}, "on_each_pair's_order": {"agree": 4, "disagree": 0, "too_close_to_tell": 2}, "mean_difference": -0.0975, "mean_absolute_difference_as_percent_of_the_mean_size": 14.1, "mean_absolute_difference_in_changes_between_members_as_percent_of_their_mean_size": 23.1}, "RPBE against r²SCAN+rVV10": {"on_each_member's_sign": {"agree": 5, "disagree": 0}, "on_each_pair's_order": {"agree": 6, "disagree": 0, "too_close_to_tell": 4}, "mean_difference": 0.008, "mean_absolute_difference_as_percent_of_the_mean_size": 4.5, "mean_absolute_difference_in_changes_between_members_as_percent_of_their_mean_size": 80.6}}}, {"quantity": "the adsorption energy, in eV", "methods_and_checks": ["Plane-wave PAW DFT on slabs in the DFT code, with no zero-point terms. A learned potential proposed the structures, r²SCAN+rVV10 converged them, and any other method is a single point on those. This sort of step hasn't been checked against measurements. Where 17 of our saddles' energies from the gas were set against experiments, mostly for small molecules on silicon and metals, r²SCAN+rVV10 was off by 0.38 eV on average (70% of their mean size), and too low in 16. On the same structures the error was 0.30 eV (55%) in rev-vdW-DF2, 0.28 eV (51%) in RPBE. RPBE has no dispersion term, so can put a state that dispersion binds, as it does a large adsorbed molecule, far too high. The methods' agreement is therefore also counted without it."], "members": [{"member": "GaN", "note": "Its own record lists a doubt. In its adsorbed state a bond of the surface's own has already changed.", "r²SCAN+rVV10": -1.02, "HSE06-D3(BJ)": -1.26, "rev-vdW-DF2": -0.81, "RPBE": 0.65, "ωB97M-V": -1.2}, {"member": "InN", "note": "Its own record lists a doubt. In its adsorbed state a bond of the surface's own has already changed. Its path starts with one bond already parted, for which no saddle was located. Its path starts with a bond already parted, so its barrier may be only a later part's.", "r²SCAN+rVV10": -1.2, "HSE06-D3(BJ)": -1.44, "rev-vdW-DF2": -0.96, "RPBE": 0.38}, {"member": "In₀.₂₅Ga₀.₇₅N", "note": "In its adsorbed state a bond of the surface's own has already changed.", "r²SCAN+rVV10": -1.58, "HSE06-D3(BJ)": -1.81, "rev-vdW-DF2": -1.34, "RPBE": 0.06, "ωB97M-V": -1.75}], "agreement": {"margin": 0.03, "all methods but RPBE": {"on_each_member's_sign": {"agree": 3, "disagree": 0}, "on_each_pair's_order": {"agree": 3, "disagree": 0}}, "all methods": {"on_each_member's_sign": {"agree": 0, "disagree": 3}, "on_each_pair's_order": {"agree": 3, "disagree": 0}}, "HSE06-D3(BJ) against r²SCAN+rVV10": {"on_each_member's_sign": {"agree": 3, "disagree": 0}, "on_each_pair's_order": {"agree": 3, "disagree": 0}, "mean_difference": -0.237, "mean_absolute_difference_as_percent_of_the_mean_size": 18.7, "mean_absolute_difference_in_changes_between_members_as_percent_of_their_mean_size": 1.8}, "rev-vdW-DF2 against r²SCAN+rVV10": {"on_each_member's_sign": {"agree": 3, "disagree": 0}, "on_each_pair's_order": {"agree": 3, "disagree": 0}, "mean_difference": 0.23, "mean_absolute_difference_as_percent_of_the_mean_size": 18.2, "mean_absolute_difference_in_changes_between_members_as_percent_of_their_mean_size": 5.4}, "ωB97M-V against r²SCAN+rVV10": {"on_each_member's_sign": {"agree": 2, "disagree": 0}, "on_each_pair's_order": {"agree": 1, "disagree": 0}, "mean_difference": -0.175, "mean_absolute_difference_as_percent_of_the_mean_size": 13.5, "mean_absolute_difference_in_changes_between_members_as_percent_of_their_mean_size": 1.8}, "RPBE against r²SCAN+rVV10": {"on_each_member's_sign": {"agree": 0, "disagree": 3}, "on_each_pair's_order": {"agree": 3, "disagree": 0}, "mean_difference": 1.63, "mean_absolute_difference_as_percent_of_the_mean_size": 128.7, "mean_absolute_difference_in_changes_between_members_as_percent_of_their_mean_size": 16.1}}}]}